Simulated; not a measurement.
{"formula": "Y3Co4Al4", "space_group": "I-43m", "property": "Bader charges", "method": {"name": "r²SCAN, with Bader's analysis of the density", "program": "our DFT code", "known_error": "In our tests on over 100 crystals, our DFT code's and VASP's mean charges of an element differed by 0.01 e in the median, and by about 0.3 e at most, in perchlorates, where our DFT code's match a calculation with all the electrons."}, "notes": ["Sites are numbered by element in the order of the structure's list, and are given only where an element's atoms differ by 0.05 e or more.", "A range is over the atoms of one site, which the magnetic order or its distortion makes unlike.", "A Bader charge is not an oxidation state: in a salt it's usually smaller, and in an alloy it also counts how the atoms share the space.", "Our own script averages the atoms' charges, and gives any maximum of the density on a bond between two like atoms of a non-metal or metalloid to those atoms.", "Electrons between the atoms, as in an electride, count as an atom's unless the density has a maximum there.", "The remaining notes are on the crystal's structure and ground state.", "r²SCAN puts the magnetic metals Cr, Fe and Co too low in energy beside many of their compounds, so one that has been made can seem unstable, most of all where that element is among its competing phases."], "caution": "The crystal's structure or ground state is in some doubt; see the notes after the results.", "values": {"mean_charges_e": {"Y": 1.55, "Co": -2.06, "Al": 0.9}, "charges_of_unlike_sites_e": {"Co": {"from": -2.1, "to": -2.03}}, "mean_basin_volumes_Å3": {"Y": 16.6, "Co": 22.5, "Al": 13.3}}, "structure": {"cell": {"a": 7.281}, "sites": [["Y", "6b", 0, 0.5, 0.5], ["Co", "8c", 0.1203, 0.1203, 0.1203], ["Al", "8c", 0.3028, 0.3028, 0.3028]], "relaxed_in": "r²SCAN", "starting_structure": "a calculated one from the Alexandria database"}, "ground_state": {"method": "r²SCAN", "program": "our DFT code", "energy_above_hull_meV_per_atom": 67, "magnetic_order": "antiferromagnetic"}, "notes_on_the_results": {"notes": ["The remaining notes are on the crystal's structure and ground state.", "DFT often gives a metal weak moments that the real one lacks, so this one's may not be real.", "In its magnetic order, a distortion strains the crystal by up to 0.7% and shifts atoms by up to 0.03 Å, which is averaged out in the structure that is given."]}, "run_times": {"this_property": ["Our DFT code, r²SCAN single point with Bader charges (22 atoms, 256 k-points, spin-polarised): 2.6 min on 16 vCPUs (AMD EPYC)."]}}